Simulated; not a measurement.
{"formula": "Na4AlV3O8", "space_group": "C2/m", "property": "magnetocrystalline anisotropy and orbital moments", "method": {"name": "r²SCAN with spin–orbit coupling, in the projected form, by second variation, without the spins' canting", "program": "dft", "known_error": "Our tests hardly cover such a crystal, and so don't give its error. r²SCAN has no unique form for spins that can tilt. On 60 random magnets with small cells, in the DFT code but with older PAW data and coarser k-meshes, the spin–orbit part in its multicollinear form, which we trust less, differed from the projected form's by a median of 21%, and had the other sign for 6."}, "notes": ["These values belong to the calculated collinear order, which may well not be the real one, and another order would have others.", "The remaining notes are on the crystal's structure and ground state.", "In our tests on oxides, the gap in r²SCAN with a U missed measured ones by 0.5 eV on average, and was about as often too wide as too narrow.", "r²SCAN+U can choose the wrong magnetic order, or give one to a crystal that really has none.", "With a U, an order of the d orbitals can distort a crystal far more than it really does."], "caution": "Some of these results are doubtful; see the notes after them.", "structure": {"cell": {"a": 10.405, "b": 5.917, "c": 6.331, "beta": 122.89}, "sites": [["Na", "2a", 0, 0, 0], ["Na", "2b", 0, 0.5, 0], ["Na", "4e", 0.25, 0.25, 0], ["Al", "2c", 0, 0, 0.5], ["V", "2d", 0, 0.5, 0.5], ["V", "4f", 0.25, 0.25, 0.5], ["O", "4i", 0.2254, 0, 0.6939], ["O", "4i", 0.264, 0, 0.2976], ["O", "8j", 0.0121, 0.2408, 0.3016]], "relaxed_in": "r²SCAN+U (U = 1 eV on V)", "starting_structure": "a calculated one from the Alexandria database"}, "values": {"anisotropy_constant_MJ_per_m3": 0.12, "anisotropy_energy_meV_per_magnetic_atom": 0.041, "easy_axis": "b", "hard_axis": "[0.59 0 1]", "direction_is_clear_of_the_known_error": false, "spin_magnetisation_T": 0.14, "orbital_moments_μB": {"spins along b": {"V2": -0.038, "V1": -0.037}, "spins along [2 0 −3]": {"V2": -0.034, "V1": -0.033}}}, "ground_state": {"method": "r²SCAN+U", "program": "dft", "energy_above_hull_meV_per_atom": 20, "magnetic_order": "ferrimagnetic", "kind_of_order_is_decided_in_this_method": false}, "notes_on_the_results": {"notes": ["In the calculated order, spins are parallel out to 2.96 Å, and opposed in all of the V1–V2 pairs at 2.99 Å. An element's sites are numbered as they come in the structure. The real crystal's pattern can be another.", "These values may be far off, even in sign, since it is an insulator whose V has 2 of one spin's d orbitals, and none of the other's, over 80% full.", "Spin–orbit coupling is added to the collinear state by second variation. In r²SCAN the spin moments within atomic spheres are V2 1.49, V1 −1.47 μB. This calculation leaves out the U, so its moments and gap differ from the ground state's. Without spin–orbit coupling, and on a rough k-mesh, the gap is about 0.6 eV.", "The easiest direction comes out as b. Spins along [2 0 −3] cost 0.041 meV per magnetic atom more, and along [0.59 0 1], the hardest, 0.124. The barrier between the first two is K = 0.122 MJ/m³. K is less than semilocal functionals usually miss by in an insulator, so which direction is easier isn't settled.", "In meV per magnetic atom, the energy along [2 0 −3] less that along b is made of +0.0223 from spin–orbit coupling in second variation and +0.0190 from the dipolar fields between the atoms (without a sample's shape). Half the change in each element's spin–orbit energy is Na +0.0000, Al +0.0001, V +0.0213, O +0.0010. That splits what two elements cause together equally between them, and would add up to the first part if second order were exact.", "Orbital moments are means over a site's atoms, projected on orthogonalised (Löwdin) atomic orbitals, in second variation, and positive where parallel to the atom's spin.", "The anisotropy field 2|K|/M would be 2.14 T and the hardness 2.74, but no field, magnetic hardness or energy product is given as a value, since K's sign isn't settled.", "The dipolar part is summed over the spin density of the run without spin–orbit coupling. It leaves out each atom's field on itself, taking an atom to be all the points that lie nearest to it. With touching spheres as the atoms, it would be +0.0184 meV per magnetic atom, in place of +0.0190.", "In its projected form, r²SCAN sees the spin density only along the direction that is being tested, so a tilt of the spins away from that direction has no exchange field. Symmetry lets the spins cant when they lie along some of these directions. The projected form leaves out the energy of that canting, which can exceed the whole anisotropy, and reverse its sign. Second variation in the multicollinear form, which includes canting but can also give an ion a false anisotropy, above all one of spin ½, would make the whole energy along [2 0 −3] less that along b +0.027 meV per magnetic atom, in place of +0.041, and [0.36 0 1] the easiest direction.", "The finest k-mesh has 1,000 points, with a smearing of 0.05 eV. The directions are compared by their free energies at that smearing. The PAW data and the cutoff, of 594 eV, are the defaults of the DFT code.", "The anisotropy is for 0 K, and includes the dipolar energy. We haven't tested the orbital moments against measurements. The anisotropy belongs to the distorted crystal, and can be quite different in space group R-3m, with which the relaxation began.", "The remaining notes are on the crystal's structure and ground state.", "The crystal's relaxation began in space group R-3m with 16 atoms in the primitive cell, and didn't keep that symmetry.", "The magnetic order is undecided, since the lowest states are too close to rank with confidence.", "The gap depends on the order: in r²SCAN+U and on the same k-points, another state, with opposed spins and no net moment, has a gap that is 0.08 eV wider."]}, "run_times": {"this_property": ["r²SCAN single point, 2 runs (16 atoms, spin-polarised): 69 s (60 k-points) and 98 s (5×5×5 k-mesh) on 4 vCPUs (Intel Xeon).", "NumPy and SciPy, dipolar sum over the spin density: 18 s on 4 vCPUs (Intel Xeon).", "r²SCAN single point with force-theorem magnetic anisotropy, continued from the converged state, 2 runs (16 atoms, 5×5×5 k-mesh, 10×10×10 k-mesh for the non-self-consistent bands, spin-polarised): 8.9 to 10 min each on 4 vCPUs (Intel Xeon).", "Together these used 88 vCPU-minutes."]}}